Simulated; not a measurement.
{"formula": "YAl2", "space_group": "Fd-3m", "property": "relaxed structure and ground state", "method": {"name": "vdW-DF2", "program": "VASP 6.6.1", "in_general": "The crystal is relaxed with density functional theory in VASP, a plane-wave PAW code, using vdW-DF2, a nonlocal van der Waals functional, with spin. DFT starts from a learned potential's guess (PET-MAD or PET-OMat) where that lies near the starting structure, and from the starting structure too where the guess goes far. A few collinear magnetic orders are tried wherever a moment survives, and the relaxation keeps the starting symmetry unless such an order lowers it. All this is at 0 K, for perfectly ordered crystals, without zero-point energy, spin–orbit coupling or a Hubbard U. VASP gives the energies, forces and stresses, and our own optimiser moves the atoms and the cell, with the stress corrected for the finite cutoff."}, "values": {"volume_Å3_per_atom": 20.85, "density_g_per_cm3": 3.79, "formation_energy_eV_per_atom": -0.529, "band_gap_eV": 0.0, "magnetic_order": "none"}, "structure": {"origin_choice": 2, "cell": {"a": 7.939}, "sites": [["Y", "8a", 0.125, 0.125, 0.125], ["Al", "16d", 0.5, 0.5, 0.5]], "relaxed_in": "vdW-DF2", "starting_structure": "a calculated one from the Materials Project", "before_relaxation": {"space_group": "Fd-3m", "origin_choice": 2, "cell": {"a": 7.849}, "sites": [["Y", "8a", 0.125, 0.125, 0.125], ["Al", "16d", 0.5, 0.5, 0.5]]}}, "notes_on_the_results": {"notes": ["Relaxed YAl₂: space group Fd-3m, 6 atoms in the primitive cell, 20.85 Å³ per atom, 3.79 g/cm³", "Neighbours: Y has 12 Al at 3.29 Å and 4 Y at 3.44 Å. Al has 6 Al at 2.81 Å and 6 Y at 3.29 Å [icosahedron].", "Formation energy: −0.529 eV per atom, from hcp Y (space group P6_3/mmc) and fcc Al (space group Fm-3m).", "Magnetism: no moments. No lower state came from starting with parallel spins.", "Band gap (vdW-DF2): none, so it is a metal. The density of states at the Fermi level, averaged over about 0.1 eV, is 0.66 per eV per atom."]}, "run_times": {"this_calculation": ["VASP, vdW-DF2 single point, 4 runs (6 atoms): from 31 s (6×6×6 k-mesh, light settings) to 49 s (6×6×6 k-mesh, spin-polarised, light settings) on 16 vCPUs, summing to 2.5 min.", "The learned potential PET-OMat, finite-difference Hessian to precondition DFT's relaxation (6 atoms): 14 s on 4 vCPUs (AMD EPYC).", "VASP, vdW-DF2 relaxation (6 atoms, 6×6×6 k-mesh, 4 steps): 10 min on 16 vCPUs (AMD EPYC).", "VASP, vdW-DF2 single point with band energies (6 atoms, 7×7×7 k-mesh, bands at 45 k-points): 81 s on 16 vCPUs (AMD EPYC).", "Together these used 3.8 vCPU-hours."]}}